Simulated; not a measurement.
{"formula": "ZrCoAs", "space_group": "F-43m", "property": "phonon spectrum", "method": {"name": "harmonic phonons by finite displacements in r²SCAN", "program": "The DFT code for the forces and phonopy 4.13 for the interpolation, with our own scripts for the force constants and sums", "known_error": "In our tests of r²SCAN on insulators without moments, the highest optical frequency at Γ, without any longitudinal shift, was typically 1.3% from the measured one (91 crystals) and the entropy at 298 K 1.2% (62), with nine in ten within about 6 and 4%, but one soft polar mode was 30% too low."}, "notes": ["The force constants are from frozen waves at 8 distinct wavevectors, on a superlattice that is at least 16 Å across.", "The LO–TO splitting is from Born charges and ε∞ found by perturbation theory with r²SCAN.", "The optical frequencies at Γ are without the shift of the longitudinal modes.", "The sums over the modes are given whether or not the crystal survives to each temperature, and leave out anharmonicity and thermal expansion.", "An instability between the calculated wavevectors could be missed, as could a weak one to a uniform strain.", "The Debye temperature is that of a Debye spectrum with the same mean frequency, and can lie far from the usual one, which rests on the sound waves.", "The dispersion's lines are in the reciprocal axes of the conventional cell, and run from Γ up to the wave that doubles the primitive cell. A point with * is interpolated, which is least sure for the lowest branches, and can make a real mode imaginary. At ζ = 0 the longitudinal modes have their shift for that direction.", "The remaining notes are on the crystal's structure and ground state.", "The gap in r²SCAN is typically 20 to 30% too narrow, by our tests."], "values": {"has_imaginary_modes": false, "highest_frequency_cm-1": 305, "optical_frequencies_at_gamma_cm-1": [218, 218, 218, 252, 252, 252], "highest_longitudinal_frequency_at_gamma_cm-1": 305, "frequencies_at_zone_boundary_cm-1": {"X": [131, 136, 136, 196, 196, 251, 251, 265, 267], "L": [141, 141, 194, 194, 204, 236, 239, 239, 256]}, "dispersion_cm-1": {"(ζ, 0, 0)": {"ζ = 0": [0, 0, 0, 218, 218, 224, 252, 252, 305], "ζ = 1/4*": [46, 46, 88, 215, 218, 218, 252, 252, 304], "ζ = 1/2": [88, 88, 162, 190, 215, 215, 250, 250, 300], "ζ = 3/4*": [121, 121, 149, 206, 206, 227, 250, 250, 289], "ζ = 1": [131, 136, 136, 196, 196, 251, 251, 265, 267]}, "(ζ, ζ, 0)": {"ζ = 0": [0, 0, 0, 218, 218, 224, 252, 252, 305], "ζ = 1/4*": [65, 73, 117, 213, 214, 222, 247, 251, 299], "ζ = 1/2": [118, 135, 191, 194, 202, 222, 240, 247, 277], "ζ = 3/4*": [131, 149, 160, 189, 210, 242, 243, 251, 267], "ζ = 1": [131, 136, 136, 196, 196, 251, 251, 265, 267]}, "(ζ, ζ, ζ)": {"ζ = 0": [0, 0, 0, 218, 218, 224, 252, 252, 305], "ζ = 1/8*": [43, 43, 73, 217, 217, 223, 250, 250, 303], "ζ = 1/4": [86, 86, 139, 213, 213, 220, 246, 246, 295], "ζ = 3/8*": [122, 122, 188, 204, 204, 221, 240, 240, 277], "ζ = 1/2": [141, 141, 194, 194, 204, 236, 239, 239, 256]}}, "density_of_states": {"bin_width_cm-1": 20, "percent_of_modes": [0, 0, 1, 1, 2, 4, 11, 7, 6, 9, 17, 12, 20, 6, 4, 1]}, "mean_frequency_cm-1": 201, "mean_frequency_by_element_cm-1": {"Zr": 195, "Co": 217, "As": 193}, "debye_temperature_of_the_mean_frequency_K": 386, "widest_gap_cm-1": 0, "zero_point_energy_meV_per_atom": 37.5, "vibrational_free_energy_meV_per_atom": {"50 K": 37, "100 K": 35, "200 K": 22, "298 K": -3, "600 K": -118, "1000 K": -331}, "vibrational_entropy_J_per_K_mol_atoms": {"50 K": 1.3, "100 K": 7.0, "200 K": 19.0, "298 K": 27.8, "600 K": 44.5, "1000 K": 57.1}, "isochoric_heat_capacity_J_per_K_mol_atoms": {"50 K": 3.8, "100 K": 13.1, "200 K": 20.8, "298 K": 23.0, "600 K": 24.4, "1000 K": 24.8}, "isochoric_specific_heat_at_298_K_J_per_g_K": 0.306, "mean_on_site_force_constant_N_per_m": {"Zr": 223, "Co": 172, "As": 174}, "rms_displacement_along_one_axis_at_298_K_Å": {"Zr": 0.059, "Co": 0.064, "As": 0.062}, "rms_displacement_along_one_axis_at_0_K_Å": {"Zr": 0.033, "Co": 0.038, "As": 0.036}}, "structure": {"cell": {"a": 5.804}, "sites": [["Zr", "4a", 0, 0, 0], ["Co", "4c", 0.25, 0.25, 0.25], ["As", "4b", 0.5, 0.5, 0.5]], "relaxed_in": "r²SCAN", "starting_structure": "a calculated one from the Alexandria database"}, "ground_state": {"method": "r²SCAN", "program": "dft", "energy_above_hull_meV_per_atom": 0, "magnetic_order": "none"}, "notes_on_the_results": {"notes": ["The zone's boundary is listed only where a wave doubles the cell. The softest mode there has 51% of its kinetic energy on As and 49% on Zr, and moves the atoms mostly along the wavevector. As moves furthest.", "The spectrum has no gap wider than 6 cm⁻¹."]}, "run_times": {"this_property": ["r²SCAN single point, 24 runs: from 7 s (3 atoms, 8×8×8 k-mesh) to 51 s (12 atoms, 128 k-points) on 4 vCPUs (AMD EPYC), summing to 15 min.", "r²SCAN DFPT permittivity and Born charges with their ground state (3 atoms, 7×7×7 k-mesh, further k-points of its own for the field's response): 10 s on 4 vCPUs (AMD EPYC).", "phonopy, phonon spectrum and thermal properties from given force constants (3 atoms): 2 s on 4 vCPUs (Intel Xeon).", "phonopy, phonon density of states from given force constants (3 atoms): 2 s on 4 vCPUs (Intel Xeon).", "phonopy, phonon dispersion from given force constants (3 atoms): 2 s on 4 vCPUs (Intel Xeon).", "Together these used 62 vCPU-minutes."]}}